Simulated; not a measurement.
{"formula": "ScCu2Sn2", "space_group": "I4/mmm", "property": "optical response and colour of a metal", "method": {"name": "r²SCAN", "program": "dft", "known_error": "In our tests on 21 metals, its reflectance near 633 nm missed the measured one by 4 percentage points in the median, but by 19 to 28 in copper, TiN and AuAl₂, and in an earlier test by 38 in VN."}, "notes": ["The spectrum is that of independent particles, without local fields or spin–orbit coupling. The free electrons' damping isn't calculated, but taken as 0.1 eV. The transitions between bands are smeared by 0.1 eV, and their lifetimes, which would smooth peaks and dips, are left out.", "A reflectance is a flat surface's at normal incidence, and the colour is that of its mirror reflection in daylight. They and ε are means over polarisations. The film is free-standing and has that mean ε, and the sunlight is AM1.5G. The sphere is far smaller than the wavelength, and a value for a range is a mean over photon energy. The dip is the lowest clear local minimum from 390 to 750 nm, and its place is only rough.", "r²SCAN puts the filled d bands of Cu too high, so any transitions from them begin too low, in a true metal by some tenths of an eV.", "The lowest plasmon is taken as the first energy at which ε₁ rises through zero with an ε₂ under 2, or under 5 if that zero is sharp. The strongest peak of energy loss can lie far higher. Over 8 eV ε₁ often grazes zero, so the plasmon can be many eV wide, and another zero could have counted. Its energy hasn't been tested against measurement.", "The remaining notes are on the crystal's structure and ground state.", "r²SCAN puts grey tin, the reference for Sn, about 0.1 eV per atom too far below white tin, the metal (against the real difference in Mehl et al., arXiv:2010.07168). So a metal's formation energy can be about 0.1 eV too high for each Sn atom, as our fit to measured intermetallics also finds, with a wide scatter. That changes its energy above the hull only where elemental Sn is a competing phase."], "structure": {"cell": {"a": 4.086, "c": 11.596}, "sites": [["Sc", "2a", 0, 0, 0], ["Cu", "4d", 0, 0.5, 0.25], ["Sn", "4e", 0, 0, 0.3825]], "relaxed_in": "r²SCAN", "starting_structure": "a guess, made by putting other elements into a known structure and scaling its cell"}, "values": {"unscreened_plasma_energy_of_free_electrons_eV": 4.18, "polarisation_of_plasmon_and_onset": "none, as they are those of the mean ε", "lowest_plasmon_eV": 14.51, "interband_onset_eV": null, "reflectance_percent": {"450 nm": 48, "550 nm": 49, "633 nm": 57, "650 nm": 58}, "permittivity_at_633_nm": {"ε1": -3.2, "ε2": 20}, "dip_in_reflectance": {"wavelength_nm": 440, "reflectance_percent": 48}, "interband_ε2": {"0.5 eV": 30, "0.75 eV": 47, "1 eV": 34, "1.25 eV": 28, "1.5 eV": 29, "2 eV": 19, "3 eV": 19, "5 eV": 10}, "plasmonic_quality_−ε1/ε2_at_633_nm": 0.16, "colour_CIELAB": {"L*": 77, "a*": 4, "b*": 3, "C*": 5}, "sunlight_absorbed_by_an_opaque_piece_percent": 43, "daylight_through_a_10_nm_film_percent": 26, "width_of_hyperbolic_range_eV": 0.0, "absorption_of_a_small_sphere_in_water_um2_per_um3": {"400 to 700 nm": 14, "700 to 1350 nm": 4.9}, "mean_interband_ε2_from_800_to_2500_nm": 34}, "ground_state": {"method": "r²SCAN", "program": "dft", "energy_above_hull_meV_per_atom": 201, "magnetic_order": "none"}, "notes_on_the_results": {"notes": ["The mean ε₁ first rises through zero at 0.57 eV, but with an ε₂ of 45 that is too damped to count as a plasmon. The lowest zero that is sharp, or has little loss, is the plasmon at 14.51 eV.", "Up to 8 eV, the mean ε₂ of the transitions between bands has local peaks of 47 at 0.8 eV and 20 at 3.1 eV. It is already over 1 at 0.3 eV, the lowest energy that is looked at, so no onset is given. A clear window, in which it stays under 1 just above the plasmon, is looked for only where the plasmon lies under 5 eV.", "The absorption of a small sphere of it in water has no strong, clear peak between 0.5 and 5 eV, but rises to 51 μm² per μm³ by 5 eV. The sphere's plasmon needs ε₁ near −3.5 and a small ε₂.", "From 2.39 eV to 2.68 eV, ε₁ is negative for one polarisation and positive for another, and that is the widest of several such stretches. But to count as hyperbolic it has to be larger in size than ε₂ in both, and no such range is 0.05 eV wide. Within that stretch it comes nearest at 2.52 eV, where ε is 2.7 + 14i across c and −2.0 + 19i along c."]}, "run_times": {"this_property": ["r²SCAN single point with independent-particle optics (5 atoms, 800 k-points, 400-point k-mesh for the optics, 73 bands, k·p interpolation between the k-points): 48 s on 4 vCPUs (AMD EPYC)."]}}